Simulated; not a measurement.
{"formula": "MgAl2SiN4", "space_group": "I-42m", "property": "surface energy and band edges", "of": {"face": "(1 0 1)", "terminations": ["Mg, with N at 0.60 Å beneath it as cut", "N, with Al at 0.38 Å beneath it as cut"]}, "method": {"name": "r²SCAN on a slab", "program": "dft"}, "notes": ["The cut breaks 9.4 Al–N (1.90 Å) and 9.4 Mg–N (2.06 Å) bonds per nm², for the two new faces together.", "The slab's two sides differ, so its energy and stress are their means, and any pair of numbers is in the order of the terminations.", "The slab is bare and stoichiometric. A learned potential (PET-OMat) chose its cut.", "The remaining notes are on the crystal's structure and ground state.", "The gap in r²SCAN is typically 20 to 30% too narrow, by our tests."], "caution": "Some of these results are doubtful; see the notes after them.", "structure": {"cell": {"a": 4.466, "c": 8.417}, "sites": [["Mg", "2a", 0, 0, 0], ["Al", "4d", 0, 0.5, 0.25], ["Si", "2b", 0, 0, 0.5], ["N", "8i", 0.2211, 0.2211, 0.3737]], "relaxed_in": "r²SCAN", "starting_structure": "a calculated one from the Alexandria database", "slab": {"atoms": 40, "thickness_A": 19.7, "surface_cell": {"a": 4.47, "b": 5.26, "gamma": 115.1}}}, "values": {"mean_surface_energy_J_per_m2": null, "ionisation_energy_eV": null, "electron_affinity_eV": null}, "ground_state": {"method": "r²SCAN", "program": "dft", "energy_above_hull_meV_per_atom": 43, "magnetic_order": "none"}, "notes_on_the_results": {"notes": ["As cut, the slab has an electric field inside, from a polar cut or from charge that passes between its sides, and it wasn't relaxed. Another termination of this face needn't have one. Such a field tilts a slab's levels, and makes its energy depend on its thickness. So its figures are unreliable, and none is given as a value."], "on_the_method": {"known_error": "None applies, since it gives no value."}}, "run_times": {"this_property": ["The learned potential PET-OMat, first guess at the structure, which DFT may not use (8 atoms): 8 s on 4 vCPUs (AMD EPYC).", "The learned potential PET-OMat, screening and relaxations of candidate slabs, 4 runs (at most 128 atoms): from 66 s (1 face) to 9.6 min (13 faces) on 16 vCPUs, summing to 14 min.", "r²SCAN single point, 7 runs (cell with vacuum): from 14 s (48 atoms, 16 k-points) to 1.8 min (40 atoms, 143 k-points) on 16 vCPUs (AMD EPYC), summing to 4.2 min.", "r²SCAN single point, 8 runs: from 7 s (8 atoms, 150 k-points) to 71 s (8 atoms, 2,431 k-points) on 4 vCPUs (AMD EPYC), summing to 3.8 min.", "r²SCAN single point, 6 runs: from 3 s (8 atoms, 128 k-points) to 44 s (56 atoms, 10 k-points, cell with vacuum) on 4 vCPUs, summing to 1.9 min.", "r²SCAN relaxation in a fixed cell (32 atoms, 16 k-points, cell with vacuum, 5 steps): 29 s on 4 vCPUs (Intel Xeon 6975P-C).", "r²SCAN relaxation in a fixed cell, 2 runs (8 k-points, cell with vacuum): 22 s (48 atoms, 6 steps) and 26 s (56 atoms, 5 steps) on 16 vCPUs (Intel Xeon).", "r²SCAN relaxation in a fixed cell, 3 runs (cell with vacuum): from 19 s (48 atoms, 16 k-points, 4 steps) to 34 s (80 atoms, 8 k-points, 6 steps) on 16 vCPUs (AMD EPYC), summing to 83 s.", "r²SCAN single point with band energies, 3 runs (cell with vacuum): from 31 s (48 atoms, 16 k-points, bands at 24 k-points) to 62 s (88 atoms, 10 k-points, bands at 21 k-points) on 16 vCPUs (AMD EPYC), summing to 2.5 min.", "r²SCAN single point with band energies (8 atoms, 75 k-points, bands at 1 k-point): 5 s on 4 vCPUs (AMD EPYC).", "HSE06 single point with band energies (8 atoms, 75 k-points, bands at 4 k-points): 7 s on 16 vCPUs (AMD EPYC).", "HSE06 single point, 3 runs (cell with vacuum): from 21 s (32 atoms, 9 k-points) to 55 s (48 atoms, 6 k-points) on 16 vCPUs (AMD EPYC), summing to 1.8 min.", "Together these used 7.1 vCPU-hours.", "These runs were for 5 cuts of its faces together."]}}